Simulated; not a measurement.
{"material": "amorphous Zr₆₂Ti₂₇Y₁₁ oxide", "family": "amorphous high-κ oxides", "design": {"base": "Zr", "second": "Y", "second_percent": 11, "third": "Ti", "third_percent": 27, "fourth": null, "fourth_percent": 0, "nitrogen": 0}, "nominal_atomic_percent": {"O": 66.04, "Ti": 9.17, "Y": 3.74, "Zr": 21.05}, "method": "One cell of this glass, which learned potentials quenched from the melt and DFT then relaxed. One cell's values scatter about the glass's. Springs kept the hot anions from pairing. So fast a quench leaves more disorder than a real glass has, and the composition may really crystallise or unmix. VASP then calculated the cells in r²SCAN+rVV10 at one k-point, without spin. A cell counts as relaxed if no force is over 0.15 eV/Å. A learned potential proposes how the ions follow a strain or a field, and directions in which it slides are pinned. That can leave one cell's modulus a fifth too high. The moduli are Voigt's averages, an upper bound. Neighbours are counted within 1.32 times the cation's usual distance to its three nearest anions, and their means are over the cations. The mean bond length averages each kind of bond's median. The formation energy is from the elements' crystals and molecules, whose runs had their own cutoff and k-meshes, with no correction. The electrons' responses are plain r²SCAN's. The spectrum is of independent electrons on a finer mesh, with the empty bands raised by HSE06's shift. Tauc's line is fitted where α is 30,000 to 200,000 per cm, and no gap is given where it ends well below the cells' lowest transitions. The index is at 633 nm, from ε∞ in a finite field, with that spectrum's dispersion.", "check_against_measurements": {"summary": "Against measurements on dense films and bulk glasses of oxides and oxynitrides, this method's mean error, and its root-mean-square error in a change, were: density 1% low and 5% (45 cases); Young's modulus 18% low and 21% (29 cases); index 1% high and 3% (34 cases); dielectric constant κ 3% low and 37% (76 cases); Tauc gap 13% low and 23% (31 cases, and 1 with no value). Over amorphous materials of all sorts, they were 1% high and 2% for 50 bond lengths, and 1% high and 13% for 53 coordination numbers. No formation energy or thermal conductivity was compared.", "properties": {"density": {"bar": "met", "least_change_taken_as_resolved": "12%"}, "Young's modulus": {"bar": "missed, with an error in a change of 21% (23% among films), against a bar of 11% and 64% for predicting no change", "least_change_taken_as_resolved": "26%"}, "refractive index": {"bar": "missed, with an error in a change of 4.1% among films, against a bar of 3.5% and 19% for predicting no change", "least_change_taken_as_resolved": "7%"}, "dielectric constant κ": {"bar": "missed, with an error in a change of 37% (45% among films), against a bar of 15% and 90% for predicting no change", "least_change_taken_as_resolved": "57%"}, "Tauc gap": {"bar": "missed, with an error in a change of 23%, against a bar of 9% and 39% for predicting no change", "least_change_taken_as_resolved": "26%"}, "mean bond length": {"bar": "missed, with an error in a change of 2.7% among films, against a bar of 2% and 22% for predicting no change", "least_change_taken_as_resolved": "4%"}, "mean coordination number": {"bar": "missed, with an error in a change of 13% (15% among films), against a bar of 10% and 69% for predicting no change", "least_change_taken_as_resolved": "17%"}}}, "known_limit": "In the comparison with measurements, five of nine films with much La or Zr had a calculated κ of 1.6 to 1.8 times the measured one, though two of LaLuO₃ had a third too little. So a rise in κ that comes from adding either may not be real.", "atoms_in_the_cell": {"O": 66, "Ti": 9, "Y": 4, "Zr": 21}, "density_g_per_cm3": 5.038, "youngs_modulus_gpa": 119.24, "mean_coordination": 6.353, "mean_bond_length_angstrom": 2.112, "formation_energy_ev_per_atom": -3.594, "static_dielectric_constant": 23.297, "refractive_index": 2.197, "tauc_gap_ev": 4.603, "bulk_modulus_gpa": 114.746, "shear_modulus_gpa": 44.935, "electronic_dielectric_constant": 4.641, "hse06_gap_between_levels_at_gamma_ev": 4.625, "failures": [], "structure_from_the_learned_potential": {"cubic_cell_side_angstrom": 10.761, "positions_angstrom": {"O": [[5.584, 7.879, 0.944], [5.99, 2.105, 3.815], [5.432, 9.028, 8.791], [2.046, 4.452, 2.686], [0.618, 5.866, 0.325], [0.779, 9.92, 5.619], [3.143, 6.541, 1.301], [9.922, 9.615, 0.563], [1.466, 4.824, 5.535], [8.761, 8.732, 5.603], [10.171, 9.759, 3.278], [10.192, 9.052, 7.721], [4.394, 2.345, 7.271], [3.591, 10.351, 7.245], [8.365, 3.692, 2.901], [2.193, 7.184, 7.158], [3.423, 9.45, 0.777], [6.282, 4.555, 4.17], [3.888, 4.333, 5.627], [10.034, 0.684, 7.585], [9.898, 4.048, 5.11], [7.419, 10.325, 0.048], [8.859, 7.217, 1.373], [6.057, 9.905, 5.474], [5.376, 0.02, 1.83], [10.743, 5.657, 3.204], [9.137, 1.374, 10.26], [7.106, 2.439, 0.882], [1.468, 0.359, 1.553], [7.654, 0.152, 8.205], [3.097, 9.883, 3.356], [2.136, 2.01, 8.369], [5.472, 3.707, 9.746], [0.663, 10.587, 9.514], [7.477, 2.715, 8.683], [7.097, 7.404, 6.993], [1.09, 8.016, 2.033], [5.395, 7.517, 3.526], [10.73, 6.321, 8.634], [6.503, 1.459, 6.205], [8.687, 8.005, 9.44], [6.521, 6.128, 9.625], [8.933, 4.36, 0.167], [4.593, 3.586, 1.8], [7.489, 9.203, 3.148], [10.106, 3.107, 7.82], [0.197, 2.58, 2.733], [1.37, 2.295, 5.175], [7.747, 3.665, 6.03], [3.898, 6.314, 9.185], [0.446, 2.748, 0.186], [7.996, 6.576, 4.072], [5.861, 4.939, 7.327], [4.792, 7.289, 6.127], [8.813, 0.757, 5.278], [1.768, 4.529, 7.943], [8.608, 5.41, 8.229], [10.126, 6.557, 5.98], [6.544, 5.268, 1.644], [1.76, 8.155, 9.699], [2.974, 1.763, 2.996], [8.462, 0.912, 2.5], [3.382, 1.517, 0.347], [2.54, 7.047, 3.908], [2.861, 4.068, 10.485], [5.385, 0.858, 9.513]], "Ti": [[3.595, 0.358, 1.988], [6.192, 3.496, 2.429], [1.409, 6.16, 1.989], [7.175, 1.475, 10.114], [9.861, 10.143, 6.141], [0.624, 3.945, 3.998], [8.192, 4.636, 4.398], [6.937, 4.575, 8.694], [8.854, 9.981, 2.067]], "Y": [[1.775, 9.272, 7.735], [4.765, 5.362, 0.297], [1.179, 0.513, 3.766], [10.102, 7.604, 3.977]], "Zr": [[8.447, 1.906, 7.066], [7.048, 7.074, 2.152], [9.32, 2.719, 1.258], [7.055, 0.499, 4.201], [3.059, 6.28, 5.628], [9.396, 6.179, 10.38], [5.722, 3.38, 5.788], [2.511, 3.106, 6.563], [5.411, 0.107, 7.45], [5.384, 7.107, 8.13], [6.575, 8.021, 5.129], [9.025, 7.398, 7.452], [1.911, 6.121, 9.363], [2.158, 2.859, 1.41], [3.918, 2.525, 9.463], [9.199, 10.015, 9.403], [10.674, 4.891, 7.028], [5.469, 9.671, 0.045], [1.243, 9.435, 0.502], [3.699, 8.106, 2.545], [0.315, 1.844, 9.151]]}}, "structure_relaxed_by_dft": {"cubic_cell_side_angstrom": 10.739, "positions_angstrom": {"O": [[5.567, 7.85, 0.918], [5.977, 2.129, 3.8], [5.426, 9.007, 8.778], [2.016, 4.431, 2.684], [0.596, 5.865, 0.328], [0.768, 9.86, 5.584], [3.129, 6.511, 1.291], [9.906, 9.591, 0.546], [1.463, 4.789, 5.54], [8.731, 8.722, 5.591], [10.151, 9.752, 3.241], [10.18, 9.043, 7.708], [4.4, 2.336, 7.262], [3.581, 10.322, 7.214], [8.355, 3.686, 2.897], [2.179, 7.157, 7.157], [3.431, 9.456, 0.778], [6.271, 4.575, 4.165], [3.881, 4.322, 5.635], [10.027, 0.691, 7.552], [9.875, 4.05, 5.101], [7.394, 10.317, 0.05], [8.842, 7.223, 1.365], [6.036, 9.877, 5.45], [5.401, 10.706, 1.92], [10.719, 5.659, 3.206], [9.116, 1.376, 10.236], [7.071, 2.443, 0.888], [1.489, 0.419, 1.539], [7.639, 0.14, 8.159], [3.054, 9.851, 3.356], [2.136, 1.989, 8.358], [5.475, 3.689, 9.733], [0.664, 10.584, 9.495], [7.474, 2.698, 8.659], [7.084, 7.389, 6.98], [1.113, 8.018, 2.022], [5.369, 7.497, 3.508], [10.701, 6.34, 8.617], [6.491, 1.445, 6.16], [8.654, 7.995, 9.413], [6.535, 6.11, 9.619], [8.909, 4.345, 0.154], [4.564, 3.607, 1.814], [7.487, 9.157, 3.138], [10.075, 3.099, 7.79], [0.187, 2.553, 2.747], [1.361, 2.275, 5.17], [7.727, 3.659, 6.014], [3.893, 6.291, 9.17], [0.444, 2.754, 0.196], [7.985, 6.573, 4.063], [5.857, 4.929, 7.326], [4.781, 7.255, 6.118], [8.798, 0.748, 5.239], [1.744, 4.512, 7.957], [8.602, 5.399, 8.184], [10.127, 6.557, 5.959], [6.541, 5.259, 1.635], [1.764, 8.158, 9.692], [2.992, 1.763, 3.03], [8.423, 0.9, 2.478], [3.451, 1.51, 0.39], [2.524, 7.019, 3.894], [2.855, 4.034, 10.47], [5.386, 0.85, 9.493]], "Ti": [[3.625, 0.366, 2.037], [6.175, 3.514, 2.421], [1.384, 6.152, 1.99], [7.153, 1.491, 10.098], [9.837, 10.124, 6.127], [0.632, 3.914, 4.0], [8.184, 4.642, 4.39], [6.936, 4.557, 8.685], [8.825, 9.947, 2.038]], "Y": [[1.766, 9.256, 7.716], [4.757, 5.351, 0.299], [1.17, 0.5, 3.761], [10.102, 7.615, 3.976]], "Zr": [[8.427, 1.899, 7.018], [7.027, 7.079, 2.145], [9.301, 2.714, 1.265], [7.016, 0.491, 4.153], [3.047, 6.256, 5.619], [9.36, 6.18, 10.354], [5.707, 3.369, 5.759], [2.496, 3.089, 6.568], [5.404, 0.105, 7.415], [5.387, 7.08, 8.116], [6.554, 7.992, 5.117], [9.014, 7.394, 7.425], [1.908, 6.115, 9.354], [2.162, 2.826, 1.412], [3.914, 2.507, 9.453], [9.172, 9.999, 9.378], [10.641, 4.891, 7.032], [5.449, 9.654, 0.031], [1.25, 9.452, 0.492], [3.676, 8.082, 2.525], [0.301, 1.856, 9.135]]}}, "run_times": ["melt and quench on the learned potential PET-MAD-S 1.6 (with VASP's single points, to correct its pressure), 6 runs (98 to 100 atoms): 4,254 to 9,367 s each on 4 vCPUs (AMD EPYC, Intel Xeon).", "r²SCAN+rVV10 relaxation in VASP, 6 runs (98 to 100 atoms): 453 to 1,515 s each on 16 vCPUs (AMD EPYC, Intel Xeon).", "r²SCAN response to a field in VASP, 4 runs (100 atoms): 1,196 to 1,930 s each on 16 vCPUs (AMD EPYC, Intel Xeon).", "r²SCAN+rVV10 force constants in VASP, 4 runs (100 atoms): 714 to 1,115 s each on 16 vCPUs (AMD EPYC).", "r²SCAN+rVV10 elastic constants in VASP, 6 runs (98 to 100 atoms): 1,042 to 1,520 s each on 16 vCPUs (AMD EPYC, Intel Xeon).", "HSE06 levels in VASP, 4 runs (100 atoms): 287 to 367 s each on 16 vCPUs (AMD EPYC).", "r²SCAN optical spectrum in VASP, 4 runs (100 atoms): 809 to 1,077 s each on 16 vCPUs (AMD EPYC, Intel Xeon)."]}